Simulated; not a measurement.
{"formula": "Ba2CuZn6Ga", "space_group": "R-3m", "property": "optical response and colour of a metal", "method": {"name": "r²SCAN", "program": "dft", "known_error": "In our tests on 21 metals, its reflectance near 633 nm missed the measured one by 4 percentage points in the median, but by 19 to 28 in copper, TiN and AuAl₂, and in an earlier test by 38 in VN."}, "notes": ["The spectrum is that of independent particles, without local fields or spin–orbit coupling. The free electrons' damping isn't calculated, but taken as 0.1 eV. The transitions between bands are smeared by 0.1 eV, and their lifetimes, which would smooth peaks and dips, are left out.", "A reflectance is a flat surface's at normal incidence, and the colour is that of its mirror reflection in daylight. They and ε are means over polarisations. The film is free-standing and has that mean ε, and the sunlight is AM1.5G. The sphere is far smaller than the wavelength, and a value for a range is a mean over photon energy. The dip is the lowest clear local minimum from 390 to 750 nm, and its place is only rough.", "The lowest plasmon is taken as the first energy at which ε₁ rises through zero with an ε₂ under 2, or under 5 if that zero is sharp. The strongest peak of energy loss can lie far higher. Over 8 eV ε₁ often grazes zero, so the plasmon can be many eV wide, and another zero could have counted. Its energy hasn't been tested against measurement."], "values": {"unscreened_plasma_energy_of_free_electrons_eV": 3.2, "least_unscreened_plasma_energy_over_polarisations_eV": 2.93, "polarisation_of_plasmon_and_onset": "across c", "lowest_plasmon_eV": 10.46, "interband_onset_eV": null, "reflectance_percent": {"450 nm": 60, "550 nm": 60, "633 nm": 61, "650 nm": 62}, "permittivity_at_633_nm": {"ε1": -6.6, "ε2": 20}, "dip_in_reflectance": {"wavelength_nm": 580, "reflectance_percent": 58}, "interband_ε2": {"0.5 eV": 84, "0.75 eV": 64, "1 eV": 39, "1.25 eV": 29, "1.5 eV": 29, "2 eV": 19, "3 eV": 11, "5 eV": 4.4}, "plasmonic_quality_−ε1/ε2_at_633_nm": 0.32, "colour_CIELAB": {"L*": 82, "a*": -2, "b*": 0, "C*": 2}, "sunlight_absorbed_by_an_opaque_piece_percent": 37, "daylight_through_a_10_nm_film_percent": 22, "width_of_hyperbolic_range_eV": 0.0, "absorption_of_a_small_sphere_in_water_um2_per_um3": {"400 to 700 nm": 17, "700 to 1350 nm": 4.8}, "mean_interband_ε2_from_800_to_2500_nm": 46}, "structure": {"cell": {"a": 6.497, "c": 17.663}, "sites": [["Ba", "6c", 0, 0, 0.204], ["Cu", "3a", 0, 0, 0], ["Zn", "18h", 0.1336, 0.8664, 0.6231], ["Ga", "3b", 0, 0, 0.5]], "relaxed_in": "r²SCAN", "starting_structure": "a calculated one from the Alexandria database"}, "ground_state": {"method": "r²SCAN", "program": "dft", "energy_above_hull_meV_per_atom": 48, "magnetic_order": "none"}, "notes_on_the_results": {"notes": ["The free electrons' plasma energy is 3.20 eV (3.3 across c and 2.9 along c). The plasmon is given for light polarised across c, where the crystal conducts best. With the transitions between bands, the lowest plasmon lies at 10.46 eV, where that polarisation's ε₁ rises through zero and ε₂, with the free electrons' part, is 0.74.", "For light polarised across c, the ε₂ of the transitions between bands is already over 1 at 0.3 eV, the lowest energy that is looked at, so no onset is given. A clear window, in which it stays under 1 just above the plasmon, is looked for only where the plasmon lies under 5 eV.", "At 633 nm, depending on the polarisation, it reflects 59% across c and 65% along c, a contrast of 6 points.", "The absorption of a small sphere of it in water has no strong, clear peak between 0.5 and 5 eV, but rises to 123 μm² per μm³ by 5 eV. The sphere's plasmon needs ε₁ near −3.5 and a small ε₂.", "From 0.37 eV to 0.76 eV, ε₁ is negative for one polarisation and positive for another. But to count as hyperbolic it has to be larger in size than ε₂ in both, and no such range is 0.05 eV wide. Within that stretch it comes nearest at 0.61 eV, where ε is −15 + 84i across c and 7.9 + 76i along c."]}, "run_times": {"this_property": ["r²SCAN single point with independent-particle optics (10 atoms, 320 k-points, 135 bands, k·p interpolation between the k-points): 1.7 min on 4 vCPUs (AMD EPYC)."]}}